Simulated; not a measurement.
{"formula": "Zn2SiO4", "space_group": "Pbca", "property": "large polarons", "method": {"name": "r²SCAN, by Fröhlich's model and Feynman's solution of it, from the band masses, the Born charges and the vibrations at Γ", "program": "dft", "known_error": "In our tests on six simple semiconductors and halides, the electrons' coupling lay within 20% of the value that follows from measurements in five (listed by Devreese, arXiv:cond-mat/0004497) and was half of it in CuCl (whose measured phonon we took from memory), and holes, edges of d or f bands and compounds of Pb, Bi or Po weren't tested."}, "notes": ["Masses are in electron masses, at the polar phonons' energy from each band edge, and α is the Fröhlich coupling. The model leaves out short-range forces, which can trap a carrier whatever its α.", "Here k is in the reciprocal vectors of the cell that is given.", "The remaining notes are on the crystal's structure and ground state.", "The measured crystal that matches it was made under high pressure, and may be only metastable at normal pressure.", "A real form can lie above another if it is made at high pressure or temperature. DFT can also misrank two forms, as r²SCAN puts rutile above anatase, and hcp Co above bcc.", "The gap in r²SCAN is typically 20 to 30% too narrow, by our tests."], "caution": "The crystal's structure or ground state is in some doubt; see the notes after the results.", "structure": {"cell": {"a": 6.108, "b": 10.905, "c": 9.678}, "sites": [["Zn", "8c", 0.0563, 0.1594, 0.185], ["Zn", "8c", 0.1539, 0.5634, 0.9193], ["Si", "8c", 0.1371, 0.6246, 0.6196], ["O", "8c", 0.0758, 0.1359, 0.9814], ["O", "8c", 0.0971, 0.5132, 0.7301], ["O", "8c", 0.1495, 0.0987, 0.5231], ["O", "8c", 0.1686, 0.7511, 0.2148]], "relaxed_in": "r²SCAN", "starting_structure": "a measured one from the Crystallography Open Database"}, "values": {"electron_frohlich_coupling": 1.82, "electron_polaron_binding_meV": 112, "electron_polaron_mass_m_e": 0.53, "hole_frohlich_coupling": null, "hole_polaron_binding_meV": null, "hole_polaron_mass_m_e": null, "mean_longitudinal_polar_phonon_meV": 60}, "ground_state": {"method": "r²SCAN", "program": "dft", "energy_above_hull_meV_per_atom": 45, "magnetic_order": "none"}, "notes_on_the_results": {"notes": ["ε∞ is 3.19 and ε₀ is 8.08, and 1/ε∞ − 1/ε₀, as a mean over directions, is 0.189. The longitudinal polar modes that screen most lie between 25 and 124 meV. One mean stands for them only roughly.", "Electrons, at Γ: the conductivity mass is 0.37, and α uses ⟨√m⟩² = 0.37. Summed over the polar modes, α is 1.82, and with a mean phonon of 60 meV the length √(ħ/2mω) is 13.1 Å. The polaron is bound by 112 meV, and its mass is 0.53.", "Holes, at a point near k = (0.43, 0, 0): the conductivity mass is 4.7, and α uses ⟨√m⟩² = 5.5, over 2 bands. Summed over the polar modes, α is 7.00, and with a mean phonon of 60 meV the length √(ħ/2mω) is 3.4 Å. The polaron is bound by 488 meV, and its mass is 74. The bands' mixing, which is left out, would make the polaron heavier. By direction and band, the masses run from about 3.2 to 15 or more, so one mass stands for them only roughly. The polaron's binding and mass are unsure, since so strongly coupled a carrier may well trap itself and hop, which a large polaron's model doesn't describe. The conductivity mass and the polaron's mass are unsure, since they depend on how the band is interpolated and averaged between the calculated directions. None of these numbers for the holes counts as a value, since in r²SCAN another valley at Γ, or a flat stretch of the band, lies within 0.05 eV of their edge, and the model leaves that out.", "Each band within 0.12 eV of an edge is calculated out to 0.4 Å⁻¹ from it, and interpolated smoothly between the calculated directions. The conductivity mass is from the carriers' mean squared speed in those bands, by Boltzmann's weights. Their kT is set to two fifths of the phonons' energy, so that a parabolic band's current would be carried at that energy.", "For the coupling and the range of masses, a band is taken as a parabola in each direction, which understates α and the polaron's mass where it flattens further out. Where it doesn't reach the phonons' energy, the parabola is fitted where it comes nearest to that, and is rough. In the coupling, a split-off band counts by its Boltzmann factor at 300 K, or is left out if it's over 0.04 eV away and flat in some direction. A polaron's mass is the conductivity mass times the factor that Feynman's whole solution gives for the ellipsoid that best fits its band.", "The remaining notes are on the crystal's structure and ground state.", "The crystal lies 45 meV per atom above another structure of this formula, a measured one (COD 9007627) in space group R-3."]}, "run_times": {"this_property": ["r²SCAN DFPT Γ-point phonons, permittivity and Born charges with their ground state (56 atoms, 16 k-points, further k-points of its own for the field's response): 9 s on one H100 GPU.", "r²SCAN single point with band energies, 4 runs (56 atoms, 16 k-points): from 9 s (bands at 4 k-points) to 53 s (bands at 98 k-points) on 16 vCPUs (AMD EPYC), summing to 1.8 min.", "Together these used 28 vCPU-minutes and 9 s of an H100."]}}